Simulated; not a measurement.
{"formula": "HfAu3", "space_group": "Pmmn", "property": "phonon-limited electrical resistivity", "method": {"name": "Harmonic phonons and their coupling to the electrons by linear response in PBEsol, with spin–orbit coupling, and then the Boltzmann equation, whose result our own script scales to the converged plasma energy", "program": "dft", "known_error": "In our tests on 16 heavy metals it gave 0.6 to 1.3 times the measured resistivities, and typically 0.85 times."}, "notes": ["The mesh of phonons stands for a supercell 11 Å wide. The electrons' smearing of 0.4 eV, with which the phonons were calculated, can hide a weak charge-density wave. For the sums over the Fermi surface, the phonons and their coupling were interpolated onto a much denser mesh.", "The resistivity that is given without an axis is the inverse of the conductivity's mean over directions, the mean free path is a mean too, and the plasma energy a root mean square.", "In our tests on 19 superconductors, which were without spin–orbit coupling, λ in PBEsol missed the value inferred from experiment by a factor of 1.4 on average.", "It's in PBEsol since we don't run r²SCAN's linear response with spin–orbit coupling."], "caution": "Some of these results are doubtful; see the notes after them.", "structure": {"origin_choice": 2, "cell": {"a": 4.825, "b": 6.06, "c": 4.915}, "sites": [["Hf", "2a", 0.25, 0.25, 0.1605], ["Au", "2b", 0.25, 0.75, 0.1558], ["Au", "4e", 0.25, 0.5021, 0.6633]], "relaxed_in": "r²SCAN", "starting_structure": "a calculated one from the Materials Project"}, "values": {"resistivity_300K_microohm_cm": 23, "resistivity_by_axis_300K_microohm_cm": {"a": 23, "b": 16, "c": 38}, "resistivity_rise_300K_percent_per_K": 0.34, "resistivity_77K_microohm_cm": 4.9, "resistivity_of_8nm_wire_along_best_of_three_axes_300K_microohm_cm": 27, "current_weighted_mean_free_path_300K_nm": 7.2, "drude_lifetime_300K_fs": 11, "electronic_thermal_conductivity_by_wiedemann_franz_300K_W_per_m_K": 32, "plasma_energy_eV": 4.4, "plasma_energy_by_axis_eV": {"a": 4.3, "b": 5.3, "c": 3.4}, "root_mean_square_fermi_speed_1e6_m_per_s": 0.58, "states_of_both_spins_at_fermi_level_per_eV_per_atom": 0.39, "electron_phonon_coupling_lambda": 0.36, "transport_electron_phonon_coupling": 0.38, "phonon_energy_below_which_half_of_the_transport_coupling_lies_meV": 9.2, "phonon_energy_below_which_half_of_the_resistivity_at_77K_lies_meV": 8.8}, "ground_state": {"method": "r²SCAN", "program": "dft", "energy_above_hull_meV_per_atom": 0, "magnetic_order": "none"}, "notes_on_the_results": {"notes": ["The values aren't for the structure given, but for the one to which it relaxes again in PBEsol without spin–orbit coupling, where its volume is 2.3% smaller.", "In μΩ cm, the resistivity is 1207 times the transport coupling, λ_tr, over the square of the plasma energy in eV, times 0.99 for how fully 300 K excites the phonons, and times 0.98 for the rest: the current favours the states that scatter least, and the bands change within kT of the Fermi level. The rise with temperature and the value at 77 K are by Ziman's formula, which at 77 K lay 10 to 80% above the full Boltzmann equation in our tests.", "The wire is a square one along b, the best of three directions at right angles, whose walls scatter every electron diffusely. Wires in other directions may differ: in our two tests on cubic metals, they gave up to 7% more in NiAl, and about twice as much in ReO₃.", "The mean free path isn't scaled to the converged plasma energy, and its convergence with the mesh for the Fermi surface wasn't checked. With an eighth of the points on the mesh for the Fermi surface, the resistivity comes out 2% lower, and changes by up to 3% along single directions, and the wire's differs by 2%. The full mesh's density of states is within 3% of the converged one. The phonons' own mesh wasn't refined. At q = (0, 0.5, 0), q = (0, 0.5, 0.5), q = (0.5, 0.5, 0) and q = (0.5, 0.5, 0.5) in the reciprocal axes of the cell that is given, where a distortion would double the primitive cell, the phonons are merely interpolated, so an instability there could be missed."]}, "run_times": {"this_property": ["PBEsol single point, 2 runs (8 atoms): 3 s (72 k-points) and 19 s (630 k-points) on 4 vCPUs.", "PBEsol relaxation (8 atoms, 240 k-points, 5 steps): 20 s on 4 vCPUs (Intel Xeon 6975P-C).", "PBEsol+SOC DFPT electron–phonon coupling with its ground state, Boltzmann resistivity and Eliashberg equations (8 atoms, 216 k-points, 8-point q-mesh, 4,096-point fine k- and q-mesh): 4.0 h on 60 vCPUs (Intel Xeon).", "Together these used 242 vCPU-hours."]}}